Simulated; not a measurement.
{"formula": "SrLaNi2Ge4", "space_group": "Amm2", "property": "electric field gradients and quadrupole couplings", "method": {"name": "r²SCAN", "program": "our DFT code", "known_error": "In our tests on 74 crystals, 83 quadrupole couplings of various elements lay typically 10% from the measured ones, and within 25% four times in five, though small ones can be far off."}, "notes": ["The gradients are for atoms at rest. Vzz is the tensor's principal value of largest size. A coupling is the size of eQVzz/h, for the isotope's tabulated quadrupole moment Q (Stone, IAEA, INDC(NDS)-0833, 2021). A site's number counts its element's sites in the structure's order."], "caution": "Some of these results are doubtful; see the notes after them.", "structure": {"cell": {"a": 4.209, "b": 4.35, "c": 17.049}, "sites": [["Sr", "2a", 0, 0, 0], ["La", "2b", 0.5, 0, 0.2172], ["Ni", "2a", 0, 0, 0.7883], ["Ni", "2b", 0.5, 0, 0.4233], ["Ge", "2a", 0, 0, 0.3576], ["Ge", "2a", 0, 0, 0.6507], ["Ge", "2b", 0.5, 0, 0.5641], ["Ge", "2b", 0.5, 0, 0.8566]], "relaxed_in": "r²SCAN", "starting_structure": "a calculated one from the Open Quantum Materials Database"}, "values": {"sites": {"Sr": {"Vzz_1e21_V_per_m2": 1.75, "asymmetry": 0.85, "isotope": "87Sr", "quadrupole_coupling_size_MHz": 12.9, "highest_NQR_line_MHz": 2.02}, "La": {"Vzz_1e21_V_per_m2": -3.99, "asymmetry": 0.83, "Vzz_axis": "along a", "isotope": "139La", "quadrupole_coupling_size_MHz": 19.9, "highest_NQR_line_MHz": 3.94}, "Ni1": {"Vzz_1e21_V_per_m2": 2.71, "asymmetry": 0.64, "isotope": "61Ni", "quadrupole_coupling_size_MHz": 10.6, "highest_NQR_line_MHz": 5.65}, "Ni2": {"Vzz_1e21_V_per_m2": -2.3, "asymmetry": 0.99, "isotope": "61Ni", "quadrupole_coupling_size_MHz": 9.01, "highest_NQR_line_MHz": 5.19}, "Ge1": {"Vzz_1e21_V_per_m2": -10.1, "asymmetry": 0.7, "isotope": "73Ge", "quadrupole_coupling_size_MHz": 48.0, "highest_NQR_line_MHz": 7.68}, "Ge2": {"Vzz_1e21_V_per_m2": 7.65, "asymmetry": 0.36, "isotope": "73Ge", "quadrupole_coupling_size_MHz": 36.3, "highest_NQR_line_MHz": 5.98}, "Ge3": {"Vzz_1e21_V_per_m2": 8.29, "asymmetry": 0.34, "isotope": "73Ge", "quadrupole_coupling_size_MHz": 39.3, "highest_NQR_line_MHz": 6.49}, "Ge4": {"Vzz_1e21_V_per_m2": -9.82, "asymmetry": 0.35, "isotope": "73Ge", "quadrupole_coupling_size_MHz": 46.5, "highest_NQR_line_MHz": 7.68}}}, "ground_state": {"method": "r²SCAN", "program": "our DFT code", "energy_above_hull_meV_per_atom": 1, "magnetic_order": "none"}, "notes_on_the_results": {"notes": ["The gradient at Ni1 and Ni2 is less sure than the known error says. In our repeats of gradients over 0.3 × 10²¹ V/m² that passed our other checks, our DFT code's and VASP's sizes differed by over a quarter at 17 of 48 sites of Ni and 12 of 44 of Ir, against 4% of all others.", "At Sr, Ni1, Ni2, Ge1, Ge2, Ge3 and Ge4, a coarser mesh of k-points may change the gradient by up to a quarter, or by 0.04 × 10²¹ V/m² where it is small.", "Where the asymmetry is near 1, Vzz's sign and axis say little."]}, "run_times": {"this_property": ["Our DFT code, r²SCAN single point with electric field gradients, 2 runs (8 atoms): 25 s (1,200 k-points) and 40 s (2,560 k-points) on 16 vCPUs (AMD EPYC)."]}}